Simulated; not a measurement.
{"material": "amorphous B₀.₆Al₀.₄O₁.₅ on Si", "family": "amorphous insulators on silicon, germanium and other cubic channels", "design": {"channel": "Si", "host": "B", "guest": "Al", "share": 0.4, "nitrogen": 0}, "what": "one periodic stack of amorphous B₀.₆Al₀.₄O₁.₅ and Si(001), with two interfaces", "formula": "Al23B35O103Si88", "method": "A stack is periodic, with two abrupt interfaces on Si(001), and has no native oxide, interlayer, hydrogen or fixed charge. The insulator has just enough extra anions to take the electrons of the faces' cut bonds. The insulator was melted and quenched between the faces by the learned potential PET-MAD, with every mass set to 25 u, under restraints that keep the channel whole, its back bonds free of anions, the anions apart and the film unpolarised. Then r²SCAN relaxed it for up to about eight steps at one k-point, with the channel's inner planes held, and lined up the two sides by the potentials at their atoms. The insulator's edges are medians over 6 cells of the glass alone, which PET-MAD quenched and r²SCAN relaxed. They are from PBE0 with 1/ε∞ of exact exchange, in one snapshot of PET-MAD's zero-point and 300 K vibrations. The channel's edges are HSE06's at r²SCAN's lattice, with the valence edge raised as spin–orbit coupling raises r²SCAN's. The code is our DFT code, but for the channel's lattice and spin–orbit shift and the glass's ε∞, which are VASP's.", "check_against_measurements": {"summary": "This method failed its check, against internal photoemission from one group on 12 channels and photoemission from seven groups on silicon. Between channels, a change in the insulator's conduction edge over the channel's valence edge was 0.68 eV off (root mean square), where 0.5 was allowed and predicting no change gives 0.70. A change of insulator was 0.69 eV off for electrons, against 0.64, and 0.87 for holes, against 0.92. Without silica, both were about twice as far off as predicting no change. Against internal photoemission, the conduction edges of insulators other than silica lay 0.5 eV too low on silicon, on average, and 0.5 eV too high on germanium. Barriers for holes were 0.7 eV too high on average, and Al₂O₃'s and HfO₂'s on silicon 0.9 to 2.3 eV too high. Nine of the alloy channels weren't compared, SiGe among them. The channel's gap, which the barrier for electrons subtracts, is unchecked, as are the density, the permittivity and the bonds.", "properties": {}}, "caveats": ["The potential feels no long-range field, and it sets where the ions near the interface end up, and so the interface's dipole. Melting eight pairs again in r²SCAN moved their mean barriers by up to 0.7 eV, and the standard errors leave that out.", "A stack has a gap if r²SCAN gives it over 0.3 eV at its one k-point. The others are averaged in, and the mean is unsound if they are the majority.", "By our own rule, a cell is partly crystallised if its cations' strongest Bragg peak is over half a perfect crystal's. Glassy ones have 0.15 to 0.4 of it, and some lie between.", "The hybrid's gaps of these glasses can miss those of real films by about 2 eV either way. Silica's is 9.9 eV against a measured 8.9 (Afanas'ev and Stesmans, 2000)."], "this_stack": {"electron_barrier_ev": 2.71, "hole_barrier_ev": 4.993, "r2scan_gap_at_one_k_point_ev": 1.205}, "mean_of_all_stacks": {"electron_barrier_ev": 2.439, "hole_barrier_ev": 5.264, "percent_with_a_gap": 90.0}, "partly_crystallised": false, "strongest_bragg_peak_of_the_cations": 0.153, "mean_atom_of_the_channel_faces": {"bonds_to_insulator_anions": 2.0, "bonds_to_insulator_cations": 0.0, "bonds_along_the_face": 0.0, "share_with_under_four_bonds": 0.0}, "largest_force_left_ev_angstrom": 0.08, "quench_ps": 13.8, "structure_from_learned_potential": {"lattice_angstrom": [[10.88, 0.0, 0.0], [0.0, 10.88, 0.0], [0.0, 0.0, 33.605]], "sites_fractional": [["Si", 0.9788, 0.9817, 0.4064], ["Si", 0.2696, 0.2749, 0.4073], ["Si", 0.9656, 0.4828, 0.4045], ["Si", 0.2738, 0.776, 0.4017], ["Si", 0.4792, 0.9877, 0.4072], ["Si", 0.7662, 0.2668, 0.4055], ["Si", 0.477, 0.4793, 0.4065], ["Si", 0.7755, 0.7729, 0.4016], ["Si", 0.1232, 0.3798, 0.3676], ["Si", 0.3732, 0.1292, 0.3661], ["Si", 0.1238, 0.88, 0.3648], ["Si", 0.3759, 0.6238, 0.3647], ["Si", 0.6222, 0.3744, 0.3658], ["Si", 0.8756, 0.1259, 0.3654], ["Si", 0.6227, 0.8803, 0.3662], ["Si", 0.8722, 0.6249, 0.3612], ["Si", 0.0029, 0.2507, 0.3252], ["Si", 0.2497, 0.0039, 0.3244], ["Si", 0.0033, 0.7509, 0.3236], ["Si", 0.2473, 0.5013, 0.3247], ["Si", 0.5004, 0.249, 0.3245], ["Si", 0.7498, 0.0018, 0.3246], ["Si", 0.5027, 0.7498, 0.3247], ["Si", 0.7441, 0.4986, 0.3234], ["Si", 0.125, 0.125, 0.2833], ["Si", 0.375, 0.375, 0.2833], ["Si", 0.125, 0.625, 0.2833], ["Si", 0.375, 0.875, 0.2833], ["Si", 0.625, 0.125, 0.2833], ["Si", 0.875, 0.375, 0.2833], ["Si", 0.625, 0.625, 0.2833], ["Si", 0.875, 0.875, 0.2833], ["Si", 0.0, 0.0, 0.2428], ["Si", 0.25, 0.25, 0.2428], ["Si", 0.0, 0.5, 0.2428], ["Si", 0.25, 0.75, 0.2428], ["Si", 0.5, 0.0, 0.2428], ["Si", 0.75, 0.25, 0.2428], ["Si", 0.5, 0.5, 0.2428], ["Si", 0.75, 0.75, 0.2428], ["Si", 0.125, 0.375, 0.2023], ["Si", 0.375, 0.125, 0.2023], ["Si", 0.125, 0.875, 0.2023], ["Si", 0.375, 0.625, 0.2023], ["Si", 0.625, 0.375, 0.2023], ["Si", 0.875, 0.125, 0.2023], ["Si", 0.625, 0.875, 0.2023], ["Si", 0.875, 0.625, 0.2023], ["Si", 0.0, 0.25, 0.1619], ["Si", 0.25, 0.0, 0.1619], ["Si", 0.0, 0.75, 0.1619], ["Si", 0.25, 0.5, 0.1619], ["Si", 0.5, 0.25, 0.1619], ["Si", 0.75, 0.0, 0.1619], ["Si", 0.5, 0.75, 0.1619], ["Si", 0.75, 0.5, 0.1619], ["Si", 0.125, 0.125, 0.1214], ["Si", 0.375, 0.375, 0.1214], ["Si", 0.125, 0.625, 0.1214], ["Si", 0.375, 0.875, 0.1214], ["Si", 0.625, 0.125, 0.1214], ["Si", 0.875, 0.375, 0.1214], ["Si", 0.625, 0.625, 0.1214], ["Si", 0.875, 0.875, 0.1214], ["Si", 0.0004, 0.9984, 0.0821], ["Si", 0.2511, 0.2492, 0.084], ["Si", 0.0031, 0.5019, 0.0812], ["Si", 0.2518, 0.7499, 0.0788], ["Si", 0.501, 0.9977, 0.0794], ["Si", 0.7504, 0.246, 0.0818], ["Si", 0.5065, 0.4991, 0.0803], ["Si", 0.7513, 0.7458, 0.0785], ["Si", 0.1321, 0.3734, 0.044], ["Si", 0.3654, 0.1251, 0.0426], ["Si", 0.1239, 0.8809, 0.0398], ["Si", 0.3837, 0.6238, 0.039], ["Si", 0.638, 0.3746, 0.0401], ["Si", 0.8725, 0.119, 0.042], ["Si", 0.6275, 0.875, 0.0373], ["Si", 0.8831, 0.6189, 0.0376], ["Si", 0.003, 0.2471, 0.0074], ["Si", 0.2078, 0.0426, 0.0002], ["Si", 0.9868, 0.7705, 0.9992], ["Si", 0.2797, 0.4689, 0.0036], ["Si", 0.4867, 0.2614, 0.0071], ["Si", 0.7767, 0.9785, 0.9975], ["Si", 0.5065, 0.7476, 0.9961], ["Si", 0.8017, 0.4552, 0.998], ["B", 0.1746, 0.162, 0.5435], ["O", 0.8875, 0.1601, 0.9256], ["O", 0.7185, 0.2343, 0.7115], ["Al", 0.4176, 0.8785, 0.8165], ["B", 0.1358, 0.7634, 0.588], ["B", 0.7588, 0.7829, 0.7555], ["O", 0.1638, 0.9107, 0.7374], ["B", 0.6227, 0.5483, 0.9515], ["O", 0.7376, 0.4121, 0.6448], ["O", 0.4138, 0.9472, 0.5314], ["O", 0.7106, 0.206, 0.4447], ["B", 0.4445, 0.4821, 0.6607], ["O", 0.537, 0.4876, 0.9308], ["Al", 0.6415, 0.1095, 0.4792], ["O", 0.5258, 0.0409, 0.4489], ["O", 0.9253, 0.4462, 0.7325], ["O", 0.0734, 0.8611, 0.8839], ["O", 0.5382, 0.7229, 0.5061], ["Al", 0.3171, 0.5609, 0.5875], ["B", 0.0078, 0.8599, 0.8515], ["O", 0.3198, 0.6885, 0.5049], ["O", 0.2198, 0.2041, 0.5769], ["O", 0.4184, 0.9973, 0.6948], ["Al", 0.3153, 0.1652, 0.8008], ["Al", 0.8671, 0.1013, 0.617], ["O", 0.2917, 0.2436, 0.6792], ["O", 0.8435, 0.3544, 0.8641], ["Al", 0.2303, 0.45, 0.7959], ["O", 0.8776, 0.8701, 0.9912], ["O", 0.987, 0.5613, 0.4447], ["B", 0.5122, 0.077, 0.6956], ["B", 0.2637, 0.7661, 0.4793], ["O", 0.6295, 0.0548, 0.6834], ["Al", 0.9125, 0.252, 0.5371], ["O", 0.9471, 0.5586, 0.818], ["O", 0.5504, 0.3747, 0.7659], ["O", 0.946, 0.085, 0.7499], ["O", 0.5449, 0.9569, 0.8314], ["B", 0.3064, 0.9643, 0.5142], ["O", 0.3361, 0.5653, 0.7895], ["O", 0.7215, 0.8625, 0.6386], ["O", 0.2988, 0.4396, 0.9041], ["Al", 0.8047, 0.0004, 0.535], ["Al", 0.165, 0.967, 0.7847], ["O", 0.6777, 0.6183, 0.6611], ["O", 0.7457, 0.7033, 0.4453], ["O", 0.864, 0.2448, 0.5901], ["O", 0.4199, 0.8327, 0.9675], ["B", 0.1701, 0.257, 0.6675], ["Al", 0.6462, 0.7716, 0.6739], ["Al", 0.8821, 0.6371, 0.4733], ["O", 0.545, 0.1872, 0.9695], ["O", 0.8776, 0.8737, 0.4166], ["O", 0.875, 0.8267, 0.7664], ["B", 0.366, 0.6733, 0.8042], ["Al", 0.8681, 0.4217, 0.8199], ["O", 0.7564, 0.4383, 0.7791], ["O", 0.4861, 0.7955, 0.6757], ["B", 0.4842, 0.1414, 0.9355], ["O", 0.2503, 0.4192, 0.5772], ["O", 0.8982, 0.1277, 0.8398], ["O", 0.0672, 0.1984, 0.523], ["O", 0.8986, 0.4016, 0.5208], ["O", 0.9466, 0.934, 0.5374], ["O", 0.5552, 0.1938, 0.5176], ["B", 0.6221, 0.4504, 0.7852], ["B", 0.0328, 0.5612, 0.8475], ["O", 0.2742, 0.9932, 0.9598], ["Al", 0.6304, 0.6264, 0.4744], ["O", 0.2447, 0.6566, 0.9089], ["O", 0.2199, 0.5219, 0.9634], ["O", 0.5975, 0.6577, 0.9708], ["O", 0.226, 0.6852, 0.5957], ["B", 0.4284, 0.6634, 0.5229], ["O", 0.3742, 0.3768, 0.4202], ["O", 0.7637, 0.0087, 0.588], ["B", 0.8043, 0.4499, 0.7396], ["O", 0.8402, 0.1028, 0.6703], ["O", 0.5341, 0.5403, 0.4463], ["B", 0.9867, 0.8176, 0.5314], ["Al", 0.7371, 0.3517, 0.5983], ["O", 0.7382, 0.4988, 0.9567], ["B", 0.1756, 0.902, 0.6986], ["O", 0.4383, 0.2255, 0.9105], ["B", 0.7143, 0.5065, 0.6698], ["O", 0.3796, 0.8759, 0.4153], ["O", 0.106, 0.1491, 0.9875], ["O", 0.4866, 0.7302, 0.7932], ["O", 0.7148, 0.4716, 0.7121], ["Al", 0.9379, 0.2406, 0.8834], ["O", 0.052, 0.8727, 0.8098], ["O", 0.4725, 0.0161, 0.9327], ["O", 0.6056, 0.2511, 0.5886], ["O", 0.0907, 0.272, 0.887], ["O", 0.0726, 0.9565, 0.6769], ["O", 0.9278, 0.7441, 0.5055], ["O", 0.759, 0.5513, 0.4976], ["O", 0.9687, 0.3233, 0.7892], ["B", 0.5615, 0.0792, 0.8226], ["B", 0.58, 0.2242, 0.5528], ["O", 0.0905, 0.8337, 0.6193], ["O", 0.2207, 0.7228, 0.4441], ["O", 0.6733, 0.9634, 0.5059], ["O", 0.9088, 0.3523, 0.9873], ["B", 0.7279, 0.1326, 0.69], ["O", 0.7371, 0.0635, 0.8849], ["O", 0.3002, 0.211, 0.7503], ["O", 0.7041, 0.7117, 0.7845], ["Al", 0.1239, 0.122, 0.4758], ["O", 0.4724, 0.1609, 0.8157], ["Al", 0.1998, 0.3615, 0.8674], ["O", 0.1316, 0.4323, 0.7559], ["B", 0.2543, 0.5472, 0.9246], ["O", 0.1538, 0.3211, 0.6325], ["B", 0.7926, 0.4639, 0.5269], ["O", 0.0264, 0.0338, 0.4489], ["O", 0.0146, 0.6165, 0.8823], ["O", 0.7138, 0.8027, 0.7198], ["O", 0.3859, 0.3637, 0.9835], ["O", 0.3095, 0.7589, 0.8266], ["O", 0.2467, 0.8885, 0.4883], ["O", 0.4796, 0.194, 0.7097], ["O", 0.3931, 0.5398, 0.6337], ["O", 0.8683, 0.373, 0.4168], ["O", 0.0121, 0.0406, 0.6157], ["O", 0.0749, 0.2132, 0.688], ["Al", 0.5576, 0.875, 0.5294], ["B", 0.0589, 0.9419, 0.6341], ["B", 0.3452, 0.2145, 0.7145], ["B", 0.9239, 0.84, 0.8019], ["O", 0.0883, 0.7715, 0.5504], ["B", 0.6965, 0.9009, 0.6023], ["O", 0.496, 0.4202, 0.6872], ["O", 0.618, 0.8508, 0.5759], ["O", 0.6868, 0.1167, 0.819], ["B", 0.3967, 0.8753, 0.6825], ["Al", 0.5871, 0.3248, 0.7185], ["O", 0.7191, 0.4489, 0.5583], ["B", 0.7922, 0.0832, 0.9213], ["Al", 0.9845, 0.0908, 0.7009], ["B", 0.39, 0.9459, 0.9529], ["O", 0.0482, 0.7289, 0.9589], ["O", 0.4382, 0.5924, 0.5543], ["B", 0.7721, 0.1001, 0.8473], ["O", 0.2716, 0.8515, 0.6785], ["O", 0.5888, 0.5454, 0.8091], ["O", 0.278, 0.3164, 0.8236], ["B", 0.0149, 0.4012, 0.7584], ["O", 0.7389, 0.0243, 0.9537], ["O", 0.1427, 0.4933, 0.8405], ["O", 0.8096, 0.149, 0.5166], ["O", 0.8853, 0.837, 0.8412], ["Al", 0.0964, 0.7219, 0.91], ["B", 0.2086, 0.3212, 0.5962], ["O", 0.3183, 0.9884, 0.7977], ["Al", 0.9834, 0.1585, 0.7936], ["O", 0.1366, 0.1171, 0.8026], ["B", 0.596, 0.6643, 0.7952], ["Al", 0.4295, 0.3748, 0.9279], ["O", 0.231, 0.0744, 0.5176], ["O", 0.2116, 0.2169, 0.4473]]}, "structure_after_r2scan": {"lattice_angstrom": [[10.88, 0.0, 0.0], [0.0, 10.88, 0.0], [0.0, 0.0, 33.605]], "sites_fractional": [["Si", 0.9793, 0.981, 0.4043], ["Si", 0.2707, 0.2763, 0.4062], ["Si", 0.9629, 0.4789, 0.404], ["Si", 0.2719, 0.771, 0.3986], ["Si", 0.4729, 0.9848, 0.4046], ["Si", 0.7647, 0.2629, 0.4042], ["Si", 0.4796, 0.4785, 0.4052], ["Si", 0.7777, 0.7714, 0.4026], ["Si", 0.1223, 0.3794, 0.3675], ["Si", 0.3705, 0.1292, 0.3649], ["Si", 0.1223, 0.8777, 0.3635], ["Si", 0.3774, 0.621, 0.3634], ["Si", 0.6225, 0.3725, 0.3651], ["Si", 0.8748, 0.1244, 0.3644], ["Si", 0.6235, 0.878, 0.367], ["Si", 0.8703, 0.6228, 0.3616], ["Si", 0.0027, 0.2505, 0.3248], ["Si", 0.2486, 0.0027, 0.3235], ["Si", 0.0005, 0.7487, 0.3231], ["Si", 0.2466, 0.4993, 0.3241], ["Si", 0.4996, 0.2484, 0.3238], ["Si", 0.749, 0.9997, 0.3243], ["Si", 0.5033, 0.7497, 0.3243], ["Si", 0.7436, 0.4977, 0.323], ["Si", 0.125, 0.125, 0.2833], ["Si", 0.375, 0.375, 0.2833], ["Si", 0.125, 0.625, 0.2833], ["Si", 0.375, 0.875, 0.2833], ["Si", 0.625, 0.125, 0.2833], ["Si", 0.875, 0.375, 0.2833], ["Si", 0.625, 0.625, 0.2833], ["Si", 0.875, 0.875, 0.2833], ["Si", 0.0, 0.0, 0.2428], ["Si", 0.25, 0.25, 0.2428], ["Si", 0.0, 0.5, 0.2428], ["Si", 0.25, 0.75, 0.2428], ["Si", 0.5, 0.0, 0.2428], ["Si", 0.75, 0.25, 0.2428], ["Si", 0.5, 0.5, 0.2428], ["Si", 0.75, 0.75, 0.2428], ["Si", 0.125, 0.375, 0.2023], ["Si", 0.375, 0.125, 0.2023], ["Si", 0.125, 0.875, 0.2023], ["Si", 0.375, 0.625, 0.2023], ["Si", 0.625, 0.375, 0.2023], ["Si", 0.875, 0.125, 0.2023], ["Si", 0.625, 0.875, 0.2023], ["Si", 0.875, 0.625, 0.2023], ["Si", 0.0, 0.25, 0.1619], ["Si", 0.25, 0.0, 0.1619], ["Si", 0.0, 0.75, 0.1619], ["Si", 0.25, 0.5, 0.1619], ["Si", 0.5, 0.25, 0.1619], ["Si", 0.75, 0.0, 0.1619], ["Si", 0.5, 0.75, 0.1619], ["Si", 0.75, 0.5, 0.1619], ["Si", 0.125, 0.125, 0.1214], ["Si", 0.375, 0.375, 0.1214], ["Si", 0.125, 0.625, 0.1214], ["Si", 0.375, 0.875, 0.1214], ["Si", 0.625, 0.125, 0.1214], ["Si", 0.875, 0.375, 0.1214], ["Si", 0.625, 0.625, 0.1214], ["Si", 0.875, 0.875, 0.1214], ["Si", 0.9992, 0.9989, 0.082], ["Si", 0.25, 0.2504, 0.0835], ["Si", 0.0013, 0.5036, 0.0811], ["Si", 0.2503, 0.7517, 0.079], ["Si", 0.4992, 0.9987, 0.0793], ["Si", 0.7492, 0.2467, 0.0818], ["Si", 0.5055, 0.5003, 0.0803], ["Si", 0.7498, 0.7466, 0.0785], ["Si", 0.1295, 0.3754, 0.0436], ["Si", 0.3631, 0.1249, 0.0416], ["Si", 0.1209, 0.8808, 0.0392], ["Si", 0.3825, 0.6263, 0.0391], ["Si", 0.6354, 0.3744, 0.0399], ["Si", 0.8705, 0.1195, 0.042], ["Si", 0.6251, 0.8762, 0.037], ["Si", 0.88, 0.6197, 0.0371], ["Si", 0.0003, 0.2482, 0.0074], ["Si", 0.2026, 0.0437, 0.0001], ["Si", 0.9819, 0.7719, 0.9987], ["Si", 0.2766, 0.4738, 0.004], ["Si", 0.4833, 0.2632, 0.0066], ["Si", 0.7747, 0.9796, 0.9976], ["Si", 0.5041, 0.7491, 0.9957], ["Si", 0.7977, 0.4552, 0.9981], ["B", 0.1737, 0.1496, 0.5416], ["O", 0.8846, 0.1624, 0.925], ["O", 0.7189, 0.2267, 0.7092], ["Al", 0.4133, 0.8784, 0.8164], ["B", 0.1347, 0.7588, 0.5868], ["B", 0.755, 0.7776, 0.7534], ["O", 0.1618, 0.9072, 0.7388], ["B", 0.6169, 0.5479, 0.9517], ["O", 0.7359, 0.4017, 0.6436], ["O", 0.4072, 0.9396, 0.5304], ["O", 0.7056, 0.1996, 0.443], ["B", 0.4382, 0.4692, 0.6564], ["O", 0.5304, 0.4882, 0.9306], ["Al", 0.6243, 0.1087, 0.4756], ["O", 0.5086, 0.0401, 0.4475], ["O", 0.9199, 0.4457, 0.7315], ["O", 0.0615, 0.8627, 0.8835], ["O", 0.5362, 0.7175, 0.505], ["Al", 0.3094, 0.5449, 0.5831], ["B", 0.9963, 0.8605, 0.8513], ["O", 0.3183, 0.6814, 0.5024], ["O", 0.2178, 0.1839, 0.5763], ["O", 0.421, 0.987, 0.6955], ["Al", 0.3127, 0.166, 0.8009], ["Al", 0.8701, 0.0866, 0.6154], ["O", 0.2929, 0.228, 0.6782], ["O", 0.8367, 0.3522, 0.8626], ["Al", 0.2248, 0.4503, 0.7946], ["O", 0.8744, 0.872, 0.9887], ["O", 0.9861, 0.5569, 0.4442], ["B", 0.514, 0.0678, 0.6952], ["B", 0.2635, 0.7581, 0.476], ["O", 0.6304, 0.0457, 0.6822], ["Al", 0.916, 0.2495, 0.5369], ["O", 0.9422, 0.5554, 0.8156], ["O", 0.5461, 0.3702, 0.7621], ["O", 0.9444, 0.0826, 0.7495], ["O", 0.5413, 0.9555, 0.8307], ["B", 0.3023, 0.9553, 0.5114], ["O", 0.3277, 0.568, 0.7866], ["O", 0.72, 0.854, 0.6356], ["O", 0.2933, 0.4434, 0.9037], ["Al", 0.7975, 0.0018, 0.531], ["Al", 0.1615, 0.9667, 0.7858], ["O", 0.6781, 0.61, 0.6584], ["O", 0.7528, 0.705, 0.4479], ["O", 0.8691, 0.2342, 0.5906], ["O", 0.4179, 0.8338, 0.9666], ["B", 0.172, 0.2437, 0.6658], ["Al", 0.6465, 0.763, 0.6712], ["Al", 0.889, 0.6332, 0.4752], ["O", 0.5377, 0.1995, 0.9662], ["O", 0.8803, 0.8727, 0.4166], ["O", 0.8685, 0.8258, 0.7654], ["B", 0.3588, 0.6742, 0.8024], ["Al", 0.8627, 0.4194, 0.8188], ["O", 0.75, 0.4341, 0.7775], ["O", 0.4865, 0.7863, 0.6742], ["B", 0.4718, 0.1464, 0.9344], ["O", 0.2551, 0.3975, 0.5737], ["O", 0.894, 0.127, 0.8392], ["O", 0.0687, 0.1943, 0.522], ["O", 0.9043, 0.4012, 0.5224], ["O", 0.9321, 0.9265, 0.5258], ["O", 0.549, 0.1958, 0.5156], ["B", 0.6154, 0.4456, 0.7824], ["B", 0.0277, 0.5623, 0.8454], ["O", 0.2661, 0.9896, 0.9596], ["Al", 0.6349, 0.6225, 0.4742], ["O", 0.236, 0.6593, 0.9068], ["O", 0.2215, 0.5304, 0.9632], ["O", 0.5933, 0.6599, 0.9695], ["O", 0.2017, 0.6572, 0.5871], ["B", 0.4257, 0.6566, 0.5207], ["O", 0.3765, 0.3769, 0.4192], ["O", 0.7659, 0.999, 0.5851], ["B", 0.7988, 0.4467, 0.7383], ["O", 0.8416, 0.0918, 0.6691], ["O", 0.5408, 0.5383, 0.4449], ["B", 0.994, 0.8196, 0.5297], ["Al", 0.7394, 0.339, 0.5974], ["O", 0.7324, 0.4976, 0.9566], ["B", 0.1758, 0.8942, 0.7002], ["O", 0.4199, 0.2277, 0.9092], ["B", 0.7124, 0.4979, 0.6677], ["O", 0.3758, 0.8716, 0.4128], ["O", 0.1016, 0.1501, 0.9865], ["O", 0.4815, 0.7299, 0.7926], ["O", 0.7101, 0.4644, 0.7102], ["Al", 0.9336, 0.2423, 0.883], ["O", 0.0422, 0.8765, 0.8096], ["O", 0.4633, 0.021, 0.9328], ["O", 0.6079, 0.2397, 0.5868], ["O", 0.0858, 0.2756, 0.8841], ["O", 0.0738, 0.9458, 0.6773], ["O", 0.9576, 0.7157, 0.5113], ["O", 0.7623, 0.5497, 0.4992], ["O", 0.9623, 0.3212, 0.7876], ["B", 0.5582, 0.0785, 0.8225], ["B", 0.5793, 0.2193, 0.5508], ["O", 0.1018, 0.8113, 0.6234], ["O", 0.2215, 0.7133, 0.441], ["O", 0.6625, 0.9671, 0.5036], ["O", 0.9054, 0.3528, 0.9868], ["B", 0.7292, 0.1237, 0.6884], ["O", 0.7311, 0.0702, 0.885], ["O", 0.3009, 0.2061, 0.7497], ["O", 0.6975, 0.7068, 0.782], ["Al", 0.1238, 0.1236, 0.4733], ["O", 0.4694, 0.1612, 0.8158], ["Al", 0.1987, 0.3649, 0.867], ["O", 0.1268, 0.4286, 0.7545], ["B", 0.2504, 0.5522, 0.9241], ["O", 0.16, 0.3084, 0.6309], ["B", 0.7957, 0.46, 0.5276], ["O", 0.0276, 0.0368, 0.4461], ["O", 0.0077, 0.6208, 0.8793], ["O", 0.7148, 0.7936, 0.717], ["O", 0.3801, 0.3669, 0.9839], ["O", 0.3022, 0.7602, 0.8245], ["O", 0.2474, 0.8809, 0.4844], ["O", 0.4809, 0.1846, 0.7089], ["O", 0.381, 0.5289, 0.631], ["O", 0.8668, 0.3683, 0.417], ["O", 0.0086, 0.0122, 0.614], ["O", 0.075, 0.2006, 0.6855], ["Al", 0.5521, 0.8716, 0.527], ["B", 0.0606, 0.9216, 0.6349], ["B", 0.3464, 0.2046, 0.714], ["B", 0.9156, 0.8416, 0.8012], ["O", 0.099, 0.8195, 0.553], ["B", 0.6959, 0.8932, 0.5992], ["O", 0.4955, 0.4074, 0.6818], ["O", 0.6152, 0.846, 0.5731], ["O", 0.6834, 0.1148, 0.8182], ["B", 0.3982, 0.8654, 0.6832], ["Al", 0.5873, 0.3181, 0.7153], ["O", 0.7193, 0.4376, 0.558], ["B", 0.7871, 0.0878, 0.9218], ["Al", 0.9845, 0.0814, 0.7007], ["B", 0.3837, 0.947, 0.9531], ["O", 0.0394, 0.7267, 0.9579], ["O", 0.4332, 0.5842, 0.552], ["B", 0.7677, 0.1016, 0.8473], ["O", 0.2731, 0.8417, 0.6812], ["O", 0.5787, 0.5412, 0.8056], ["O", 0.2749, 0.3186, 0.8223], ["B", 0.0096, 0.3996, 0.7572], ["O", 0.7342, 0.0293, 0.9539], ["O", 0.1382, 0.4946, 0.8388], ["O", 0.8078, 0.1532, 0.5173], ["O", 0.8747, 0.8361, 0.8399], ["Al", 0.0875, 0.7229, 0.9094], ["B", 0.2122, 0.3027, 0.5942], ["O", 0.3149, 0.9894, 0.7981], ["Al", 0.9798, 0.1574, 0.7934], ["O", 0.1333, 0.1179, 0.8021], ["B", 0.589, 0.6609, 0.7929], ["Al", 0.4221, 0.3758, 0.9289], ["O", 0.2271, 0.0655, 0.5147], ["O", 0.2139, 0.22, 0.4468]]}, "definitions": "The barrier for holes is the channel's valence edge less the insulator's, and that for electrons is the insulator's conduction edge less the channel's. By our own rule, the glass's valence edge passes over one filled level for every 20 anions, which in oxides usually puts it 0.2 to 0.7 eV under the highest, and with nitrogen can put it further. Its conduction edge passes over up to as many empty levels that are spread over fewer than ten atoms.", "run_times": ["r²SCAN and HSE06 on the channel's crystal in our DFT code (8 atoms): 26 s on 16 vCPUs (Intel Xeon).", "melt, quench and vibrations of the glass with PET-MAD, 6 runs (125 atoms): 2,730 to 4,845 s each on 4 vCPUs (AMD EPYC).", "r²SCAN relaxation of the glass in our DFT code, 6 runs (125 atoms): 120 to 436 s each on 16 vCPUs (AMD EPYC, Intel Xeon).", "levels of the glass in our DFT code, once with HSE06 and twice with dielectric-dependent PBE0, 6 runs (125 atoms): 251 to 324 s each on 16 vCPUs (AMD EPYC, Intel Xeon).", "melt and quench of the insulator on the channel with PET-MAD, 10 runs (249 atoms): 759 to 1,491 s each on 16 vCPUs (AMD EPYC, Intel Xeon).", "r²SCAN relaxation of the stack in our DFT code, 10 runs (249 atoms): 103 to 254 s each on 16 vCPUs (AMD EPYC, Intel Xeon)."]}